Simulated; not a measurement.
{"formula": "Y2ScInS6", "space_group": "R3", "property": "point defect", "of": {"defect": "Zr on Y's site", "site": ["Y", "3a", 0, 0, 0]}, "method": {"name": "HSE06 supercell at one k-point, with the atoms held where r²SCAN left them after a search in PBEsol, and corrected for its size", "program": "VASP 6.6.1, with our DFT code for the band gap and the permittivities, and pydefect 0.10.1 for the correction"}, "notes": ["Charges from +1 to −1 were calculated, in a supercell of 50 atoms whose images lie 9.8 Å apart. There, at one mean-value k-point, away from Γ, VASP relaxed eleven defect structures with PBEsol, and then, with r²SCAN, the best at each charge that the defect held. A relaxation stops, often at its first step in the second functional, once it is predicted to gain under 4 meV more in the first or 8 meV in the second, and that gain is counted. One that runs out of steps may have up to 50 meV left. The size correction (after Kumagai and Oba) uses a static permittivity of 18 to 20 by axis. Of two sites it is on the one that is lowest at a charge of +1, by 0.07 eV in PBEsol. Its other charges were started only there, and on another site its levels may differ.", "Only the nearest neighbours are listed, so longer bonds may be left out.", "The remaining notes are on the crystal's structure and ground state.", "The gap in r²SCAN is typically 20 to 30% too narrow, by our tests."], "caution": "Some of these results are doubtful; see the notes after them.", "structure": {"cell": {"a": 6.731, "c": 17.961}, "sites": [["Y", "3a", 0, 0, 0], ["Y", "3a", 0, 0, 0.4954], ["Sc", "3a", 0, 0, 0.6978], ["In", "3a", 0, 0, 0.2024], ["S", "9b", 0.0415, 0.348, 0.7683], ["S", "9b", 0.0427, 0.684, 0.2684]], "relaxed_in": "r²SCAN", "starting_structure": "a calculated one from the Alexandria database"}, "values": {"host_band_gap_eV": 2.65, "stable_charges": [1, 0], "further_charges_may_be_stable": true, "transition_levels": [{"charges": "+1/0", "above_valence_band_eV": null, "below_conduction_band_eV": null}]}, "ground_state": {"method": "r²SCAN", "program": "our DFT code", "energy_above_hull_meV_per_atom": 52, "magnetic_order": "none"}, "notes_on_the_results": {"notes": ["VASP then ran HSE06 on three of the defect's structures and on the perfect cell, with the atoms held. Those are the states that were stable in r²SCAN or might become so, with any other spin that lay lowest in PBEsol but that neither of the two could hold, and the hybrid hasn't tested any other charge. The valence-band top is the perfect cell's highest level, moved by r²SCAN's step from its k-point to the true top, and the gap of 2.6 eV is HSE06's by our DFT code.", "As the Fermi level rises through the gap, the defect's charge goes from +1 to 0. (+1/0) isn't settled: at a charge of 0, the study in r²SCAN, with self-interaction taken out, traps its electron, and the hybrid binds it less than that study does, and by under 0.6 eV if at all, on a structure from that study. It isn't known whether the defect can turn negative.", "Counting from the valence-band top, the study from r²SCAN's energies, in the same gap, has (+1/0) at 2.29 eV. That study's energy at a charge of 0 isn't plain r²SCAN's, whose self-interaction tends to spread a carrier. The trapped electron's energy is taken from its orbital, as calculated in the same structure without that carrier. Not all of that study's levels are settled.", "At a charge of +1, it has 6 S at 2.57 to 2.62 Å, where Y had 6 S at 2.71 to 2.75 Å.", "With self-interaction taken out, the study in r²SCAN traps an electron 0.35 eV from the conduction-band bottom, at a charge of 0. Methods can differ by half an eV or more on such a carrier, even on one structure.", "Where Zr has a partly filled d or f shell, its levels are less sure, since its structures and spins come from semilocal functionals, and a hybrid too can misplace such a shell. At a charge of −1 the extra electrons spread widely from each of the search's usual starting structures that settled in PBEsol, whose conduction band lies too low. So four distorted starting structures were relaxed again at a k-point where that band lies 0.29 eV higher. None gave a settled structure with those electrons localised in the gap. A DX centre isn't ruled out.", "These further numbers aren't settled. A state at a charge of 0 isn't counted, since a carrier is bound less than in r²SCAN with its self-interaction taken out. If it is counted, then by HSE06's own states, at +1 and 0, (+1/0) lies 0.23 eV below the conduction-band bottom.", "No starting structure put a second electron into the first one's distortion, so a state with two may lie lower than any here, which would deepen its level or add one.", "HSE06 often makes so wide a gap too narrow, by a few tenths of an eV or, in the widest, by over 2 eV, so levels may lie further from one edge or both than is given, and one just inside the true gap may be missed."], "on_the_method": {"known_error": "Twenty donors' levels were 0.13 eV from measured ones on average, but the eight deeper than 0.1 eV were 0.3 off and the worst 1.2."}}, "run_times": {"this_property": ["Our DFT code, r²SCAN single point (10 atoms, 50 k-points): 8 s on 4 vCPUs (Intel Xeon).", "Our DFT code, HSE06 single point with band energies (10 atoms, 50 k-points, bands at 2 k-points): 43 s on 16 vCPUs (AMD EPYC).", "Our DFT code, r²SCAN single point with band energies (10 atoms, 98 k-points, bands at 4 k-points): 13 s on 4 vCPUs (Intel Xeon).", "Our DFT code, r²SCAN DFPT Γ-point phonons, permittivity and Born charges with their ground state (10 atoms, 4×4×4 k-mesh, further k-points of its own for the field's response): 39 s on 16 vCPUs (Intel Xeon).", "pydefect, finite-size charge corrections, 18 runs: 1 to 3 s each on 4 vCPUs, summing to 40 s.", "Its runs, timed or not, include those on the perfect crystal, and the semilocal search for the defect's structures."]}}